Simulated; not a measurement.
{"formula": "NaAu(IO3)4", "space_group": "P1", "property": "Seebeck coefficient against doping and temperature", "of": {"carriers": "holes"}, "method": {"name": "Boltzmann equation at a constant relaxation time, on r²SCAN's bands with spin–orbit coupling", "program": "The DFT code and BoltzTraP2 26.3.1", "known_error": "In our only tests with gaps over 1 eV in r²SCAN, on three oxides and TiCoSb, whose gaps reach 2.2 eV, it fell short of all 14 measured coefficients, typically by a third."}, "notes": ["BoltzTraP2 interpolated the bands from 335 k-points that symmetry leaves distinct, and misses further points near the edges by about 1 meV.", "Each mass is that of one parabolic band with as many holes and the same conductivity or Seebeck coefficient.", "The values without an axis are for grains of all orientations side by side. In so low a symmetry the axes are the conductivity's principal ones, which are found anew at each doping and temperature.", "While one sign of carrier conducts, the coefficient depends on how the relaxation time changes with energy, and not on its length. The second set of values has scattering in proportion to the density of states, which in doped crystals missed measurements by more, nearly always falling short, and sometimes had the wrong sign.", "Doping only moves the Fermi level in the static crystal's bands, which is crude at 10²¹ per cm³. Phonon drag and polarons are left out, and whether the crystal can be so doped or so heated isn't calculated.", "The remaining notes are on the crystal's structure and ground state.", "A real form can lie above another if it is made at high pressure or temperature. DFT can also misrank two forms, as r²SCAN puts rutile above anatase, and hcp Co above bcc.", "In our tests on compounds of Rh, Ir, Pd, Pt or Au with oxygen or a halogen, the gap in r²SCAN was typically 30 to 50% narrower than HSE06's, which may itself be too wide."], "caution": "Some of these results are doubtful; see the notes after them.", "values": {"net_doping_per_cm3": [1e+18, 1e+19, 1e+20, 1e+21], "seebeck_coefficient_microvolt_per_K": {"300 K": [726, 528, 330, 135], "600 K": [781, 583, 384, 185], "900 K": [817, 619, 420, 222]}, "seebeck_coefficient_with_scattering_by_density_of_states_microvolt_per_K": {"300 K": [667, 469, 274, 96], "600 K": [755, 556, 359, 166], "900 K": [802, 604, 406, 211]}, "seebeck_coefficient_by_axis_microvolt_per_K": {"best conducting": {"300 K": [719, 521, 323, 127], "600 K": [772, 574, 376, 176], "900 K": [807, 608, 410, 211]}, "second": {"300 K": [748, 550, 352, 154], "600 K": [792, 594, 395, 194], "900 K": [826, 628, 429, 231]}, "third": {"300 K": [727, 529, 332, 143], "600 K": [801, 603, 405, 210], "900 K": [845, 646, 448, 252]}}, "conductivity_over_relaxation_time_1e18_per_ohm_m_s": {"300 K": [0.0038, 0.037, 0.37, 3.0], "600 K": [0.0021, 0.021, 0.21, 1.8], "900 K": [0.0014, 0.014, 0.14, 1.3]}, "conductivity_over_relaxation_time_by_axis_1e18_per_ohm_m_s": {"best conducting": {"300 K": [0.0075, 0.074, 0.73, 5.8], "600 K": [0.0039, 0.039, 0.38, 3.3], "900 K": [0.0026, 0.026, 0.26, 2.3]}, "second": {"300 K": [0.0025, 0.025, 0.25, 2.3], "600 K": [0.0016, 0.016, 0.16, 1.4], "900 K": [0.0012, 0.012, 0.12, 1.1]}, "third": {"300 K": [0.0013, 0.013, 0.12, 0.99], "600 K": [0.00076, 0.0076, 0.075, 0.68], "900 K": [0.00059, 0.0059, 0.059, 0.55]}}, "fermi_level_below_the_valence_band_top_eV": {"300 K": [-0.16, -0.1, -0.04, 0.03], "600 K": [-0.39, -0.27, -0.15, -0.02], "900 K": [-0.63, -0.45, -0.27, -0.08]}, "conductivity_mass_in_electron_masses": {"300 K": [7.5, 7.5, 7.7, 9.4], "600 K": [14, 14, 14, 16], "900 K": [19, 19, 20, 21]}, "seebeck_mass_in_electron_masses": {"300 K": [6.1, 6.1, 6.0, 5.3], "600 K": [4.6, 4.6, 4.6, 4.2], "900 K": [4.1, 4.1, 4.1, 3.9]}, "highest_power_factor_over_relaxation_time_1e10_W_per_m_K2_s": {"300 K": 6.3, "600 K": 6.2, "900 K": 6.5}, "doping_at_that_power_factor_per_cm3": {"300 K": 5e+20, "600 K": 9e+20, "900 K": 1e+21}, "seebeck_coefficient_at_that_power_factor_microvolt_per_K": {"300 K": 190, "600 K": 198, "900 K": 222}, "gap_of_these_bands_eV": 2.56}, "structure": {"cell": {"a": 5.56, "b": 7.022, "c": 8.223, "alpha": 106.17, "beta": 95.71, "gamma": 110.17}, "sites": [["Na", "1a", -0.0083, -0.007, 0.0094], ["Au", "1a", 0.2297, 0.0044, 0.464], ["I", "1a", 0.3263, 0.6311, 0.1607], ["I", "1a", 0.331, 0.7065, 0.6967], ["I", "1a", 0.6397, 0.3518, 0.8476], ["I", "1a", 0.708, 0.3058, 0.3309], ["O", "1a", 0.0369, 0.382, 0.0881], ["O", "1a", 0.089, 0.7833, 0.5749], ["O", "1a", 0.1112, 0.7863, 0.2296], ["O", "1a", 0.1803, 0.7228, 0.8811], ["O", "1a", 0.3134, 0.233, 0.691], ["O", "1a", 0.3508, 0.2209, 0.3452], ["O", "1a", 0.4657, 0.6452, 0.3725], ["O", "1a", 0.4893, 0.3127, 0.0283], ["O", "1a", 0.6051, 0.9645, 0.7715], ["O", "1a", 0.6492, 0.6214, 0.8821], ["O", "1a", 0.7081, 0.046, 0.221], ["O", "1a", 0.8456, 0.3395, 0.5509]], "relaxed_in": "r²SCAN", "starting_structure": "a measured one from the Crystallography Open Database"}, "ground_state": {"method": "r²SCAN", "program": "dft", "energy_above_hull_meV_per_atom": 7, "magnetic_order": "none"}, "notes_on_the_results": {"notes": ["The holes are so heavy that they may hop rather than move in bands, which the calculation assumes.", "The bands have a gap of 2.56 eV, against a gap of 2.57 eV without spin–orbit coupling.", "Within 0.3 eV of their top, the valence bands have maxima at a point near k = (−0.32, 0.55, 0.31) (2 valleys, in one spin–orbit branch), at the zone-boundary point k = (0, 0, 0.5) (one valley, in one spin–orbit branch, 0.03 eV lower), at a point near k = (−0.4, 0.58, 0.27) (2 valleys, in one spin–orbit branch, 0.06 eV lower), at a point near k = (0.43, 0.25, −0.42) (2 valleys, in one spin–orbit branch, 0.12 eV lower) and further off at other points. Here k is in the reciprocal axes of the conventional cell. Valleys with a barrier of under 15 meV between them count as one. Where the coupling parts the spins, a valley that is named for a point may lie beside it.", "The highest power factor is sought among the dopings of 10¹⁷ to 10²¹ per cm³ that give the coefficient the carriers' own sign, and leave the Fermi level within 0.5 eV of the gap. At 900 K it is still rising at one of those limits.", "The remaining notes are on the crystal's structure and ground state.", "The crystal lies 7 meV per atom above another structure of this formula, a measured one (COD 4336341) in space group P2_1/c."]}, "run_times": {"this_property": ["r²SCAN+SOC single point with band energies, 3 runs (18 atoms, 48 k-points): from 49 s (bands at 71 k-points) to 2.7 min (bands at 152 k-points) on 16 vCPUs, summing to 5.7 min.", "BoltzTraP2, band interpolation and Boltzmann transport (18 atoms, 28 bands, 335 irreducible k-points): 8 s on 4 vCPUs (AMD EPYC).", "BoltzTraP2, band interpolation and search for valleys (18 atoms, 28 bands, 335 irreducible k-points): 3 s on 4 vCPUs (AMD EPYC).", "Together these used 92 vCPU-minutes."]}}